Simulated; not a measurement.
{"formula": "PtO2", "space_group": "P6_3mc", "property": "point defect", "of": {"defect": "C on O's site", "site": ["O", "2b", "1/3", "2/3", 0.387]}, "method": {"name": "r²SCAN+rVV10 supercell at one k-point, searched from several starting structures in PBEsol, corrected for its size, and set against HSE06's band edges", "program": "VASP 6.6.1, with our DFT code for the band edges and the permittivity, and pydefect 0.10.1 for the correction", "known_error": "Twenty-four acceptors' levels were 0.26 eV from measured ones on average, and mostly too deep; formation energies were 0.5 eV off for Schottky and Frenkel pairs, nearly all in halides, and a like calculation of neutral oxygen vacancies was 0.8 eV off."}, "notes": ["Only the nearest neighbours are listed, so longer bonds may be left out. In such a compound of Pt, HSE06's gap may be too wide as well as too narrow, and the levels' depths err with it. The edges' error also passes into the formation energies of charged states, and of those with a shallow or localised carrier.", "The remaining notes are on the crystal's structure and ground state.", "In our tests on compounds of Rh, Ir, Pd, Pt or Au with oxygen or a halogen, the gap in r²SCAN+rVV10 was typically 30 to 50% narrower than HSE06's, which may itself be too wide."], "caution": "Some of these results are doubtful; see the notes after them.", "values": {"host_band_gap_eV": 3.04, "stable_charges": [0, -1], "further_charges_may_be_stable": true, "transition_levels": [{"charges": "0/-1", "above_valence_band_eV": 2.21, "below_conduction_band_eV": 0.83}], "formation_energy_with_fermi_level_at_valence_band_top_eV": {"0": 5.83, "-1": 8.04}, "formation_energy_with_fermi_level_in_mid_gap_eV": 5.83, "growth_for_these_energies": {"chemical_potentials_from_elements_at_0_K_eV": {"C": -2.92, "O": -0.61}, "in_equilibrium_with": ["solid Pt₃O₄ from the Materials Project", "solid CO₂ from the Materials Project"]}, "unpaired_electrons": {"0": 0, "-1": 1}, "capture_of_a_carrier": {"charge_before": -1, "captures": "hole", "zero_phonon_line_eV": 2.21, "relaxation_energy_eV": 0.32, "mean_phonon_energy_meV": 69, "huang_rhys_factor": 4.7, "classical_barrier_to_nonradiative_capture_eV": 2.74, "emission_peak_if_radiative_eV": 1.89, "emission_width_at_300_K_eV": 0.38}}, "structure": {"cell": {"a": 3.118, "c": 8.246}, "sites": [["Pt", "2b", "1/3", "2/3", 0], ["O", "2a", 0, 0, 0.1133], ["O", "2b", "1/3", "2/3", 0.387]], "relaxed_in": "r²SCAN+rVV10", "starting_structure": "a calculated one from the Materials Project"}, "ground_state": {"method": "r²SCAN+rVV10", "program": "our DFT code", "energy_above_hull_meV_per_atom": 73, "magnetic_order": "none"}, "notes_on_the_results": {"notes": ["Charges from 0 to −2 were calculated, in a supercell of 72 atoms whose images lie 10.3 Å apart. There, at one mean-value k-point, away from Γ, VASP relaxed ten defect structures with PBEsol, and then, with r²SCAN+rVV10, the best at each charge that the defect held. A relaxation stops, often at its first step in the second functional, once it is predicted to gain under 4 meV more in the first or 8 meV in the second, and that gain is counted. One that runs out of steps may have up to 50 meV left. The size correction (after Kumagai and Oba) uses a static permittivity of 3.7 to 12.9 by axis. Of two sites it is on the one that is lowest at a charge of −2, by 0.06 eV in PBEsol. Its other charges were started only there, and on another site its levels may differ.", "Aligned by the mean electrostatic potential, HSE06's valence-band top lies 0.93 eV below r²SCAN+rVV10's, and its conduction-band bottom 0.52 eV above r²SCAN+rVV10's, whose gap is 1.60 eV with the supercell's settings. These values leave out spin–orbit coupling, which widens the ground state's gap by 0.02 eV. Unless it is said below, a deep level stays put while those edges move, so its depth changes by that edge's shift.", "At a charge of −1, with one unpaired electron and 45% of the atoms' spin on one C, it has 3 Pt at 1.97 Å, where O had 3 Pt at 2.03 Å. At a charge of 0, it has 3 Pt at 1.92 Å, where O had 3 Pt at 2.03 Å.", "By these energies the crystal can't form from O₂ at 1000 K and 1 bar (−1.10 eV for O), so the growth that needs the least of that gas is taken, whether or not it is the best.", "At a charge of −1 the defect can capture a hole from the valence-band top, which frees 2.21 eV. The atoms then move, by 0.9 amu^½ Å in mass-weighted distance, and give 0.32 eV to phonons, so the emission peaks at 1.89 eV. Of that relaxation, 0.06 eV is the correction for the cell's size, mostly for the ions' polarisation beyond it. The motion and its forces are only those within the cell. By the forces that set off that motion, the phonons' mean energy is 69 meV, and so the Huang–Rhys factor is 4.7. That makes the band 0.35 eV wide at half its height in the cold, and 0.38 eV at 300 K. The two states' parabolas cross 2.7 eV up, which is the classical barrier to capture without light. Any error in HSE06's gap passes into these energies. Stiff modes rule the phonons' mean energy, so the Huang–Rhys factor is a lower bound. In our tests in GaN, this method's emission peaks were 0.15 to 0.9 eV too low.", "No run was made at a positive charge, since the search stops where PBEsol shows no level of the defect's own for more holes, so such a state isn't ruled out.", "These numbers aren't settled, and are only for information. With the Fermi level at the valence-band top, the formation energy came out at 12.21 eV at a charge of −2.", "The remaining notes are on the crystal's structure and ground state.", "The crystal lies 73 meV per atom above another structure of this formula, a measured one (COD 1530633) in space group Pnnm."]}, "run_times": {"this_property": ["Our DFT code, r²SCAN single point, 2 runs (6 atoms): 5 s (192 k-points) and 7 s (720 k-points) on 4 vCPUs (AMD EPYC).", "Our DFT code, r²SCAN single point with band energies, 3 runs (6 atoms, 192 k-points): from 6 s (bands at 30 k-points) to 8 s (bands at 89 k-points) on 4 vCPUs (AMD EPYC), summing to 20 s.", "Our DFT code, HSE06 single point with band energies (6 atoms, 192 k-points, bands at 5 k-points): 35 s on 16 vCPUs (Intel Xeon).", "Our DFT code, r²SCAN single point with band energies (6 atoms, 324 k-points, bands at 4 k-points): 9 s on 4 vCPUs (Intel Xeon).", "Our DFT code, r²SCAN DFPT Γ-point phonons, permittivity and Born charges with their ground state (6 atoms, 324 k-points, further k-points of its own for the field's response): 71 s on 4 vCPUs (Intel Xeon).", "pydefect, finite-size charge corrections, 10 runs: 2 to 3 s each on 4 vCPUs (AMD EPYC), summing to 25 s.", "Its runs, timed or not, include those on the perfect crystal, and any on an element, but not those behind its hull of competing phases."]}}